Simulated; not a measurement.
{"formula": "HgCd5O6", "space_group": "C2/m", "property": "Seebeck coefficient against doping and temperature", "of": {"carriers": "holes"}, "method": {"name": "Boltzmann equation at a constant relaxation time, on r²SCAN's bands with spin–orbit coupling", "program": "The DFT code and BoltzTraP2 26.3.1", "known_error": "In our tests on six undoped semimetals at 300 K, it had the wrong sign in four, and missed the measured coefficients by 9 to 177 μV/K. In later tests with the DFT code on ScAs and WSi₂, whose bands overlap by over 1 eV, it had the right signs, and missed their small coefficients by up to 7 μV/K. Our only test on a doped crystal whose bands overlap by over 0.1 eV in r²SCAN was Cu₃SbSe₄, which is really a semiconductor, and there it missed measured coefficients by up to 340 μV/K."}, "notes": ["BoltzTraP2 interpolated the bands from 609 k-points that symmetry leaves distinct, and misses further points near the edges by about 4 meV.", "Each mass is that of one parabolic band with as many holes and the same conductivity or Seebeck coefficient. Those are of the holes alone, and count the undoped crystal's own among them.", "The values without an axis are for grains of all orientations side by side. In so low a symmetry the axes are the conductivity's principal ones, which are found anew at each doping and temperature.", "While one sign of carrier conducts, the coefficient depends on how the relaxation time changes with energy, and not on its length. The second set of values has scattering in proportion to the density of states, which in doped crystals missed measurements by more, nearly always falling short, and sometimes had the wrong sign. Among undoped semimetals it had the measured sign in CoSi, NbP, NbAs, TaAs and ScAs, but on r²SCAN's bands not in Fe₂VAl.", "Doping only moves the Fermi level in the static crystal's bands, which is crude at 10²¹ per cm³. Phonon drag and polarons are left out, and whether the crystal can be so doped or so heated isn't calculated."], "caution": "Some of these results are doubtful; see the notes after them.", "structure": {"cell": {"a": 5.806, "b": 10.029, "c": 5.804, "beta": 109.77}, "sites": [["Hg", "2a", 0, 0, 0], ["Cd", "2d", 0, 0.5, 0.5], ["Cd", "4g", 0, 0.3333, 0], ["Cd", "4h", 0, 0.1654, 0.5], ["O", "4i", 0.2579, 0, 0.7418], ["O", "8j", 0.2459, 0.3292, 0.7474]], "relaxed_in": "r²SCAN", "starting_structure": "a calculated one from the Alexandria database"}, "values": {"net_doping_per_cm3": [1e+18, 1e+19, 1e+20, 1e+21], "seebeck_coefficient_microvolt_per_K": {"300 K": [3, 6, 28, 98], "600 K": [2, 4, 22, 113], "900 K": [-1, 1, 15, 105]}, "seebeck_coefficient_with_scattering_by_density_of_states_microvolt_per_K": {"300 K": [-116, -120, -150, -201], "600 K": [-59, -60, -78, -164], "900 K": [-40, -41, -51, -116]}, "seebeck_coefficient_by_axis_microvolt_per_K": {"best conducting": {"300 K": [35, 39, 68, 104], "600 K": [26, 29, 52, 122], "900 K": [16, 18, 36, 113]}, "second": {"300 K": [-9, -8, 6, 63], "600 K": [-19, -19, -9, 144], "900 K": [5, 7, 25, 141]}, "third": {"300 K": [-25, -23, -9, 125], "600 K": [-5, -3, 15, 59], "900 K": [-26, -25, -18, 43]}}, "conductivity_over_relaxation_time_1e18_per_ohm_m_s": {"300 K": [14, 14, 15, 25], "600 K": [20, 20, 19, 28], "900 K": [24, 24, 24, 30]}, "conductivity_over_relaxation_time_by_axis_1e18_per_ohm_m_s": {"best conducting": {"300 K": [17, 17, 18, 42], "600 K": [22, 22, 23, 39], "900 K": [26, 26, 27, 38]}, "second": {"300 K": [14, 14, 14, 18], "600 K": [19, 19, 18, 24], "900 K": [24, 24, 23, 31]}, "third": {"300 K": [12, 12, 11, 15], "600 K": [18, 18, 18, 20], "900 K": [23, 23, 22, 22]}}, "undoped_seebeck_coefficient_microvolt_per_K": {"300 K": 3, "600 K": 2, "900 K": -1}, "undoped_seebeck_coefficient_with_scattering_by_density_of_states_microvolt_per_K": {"300 K": -115, "600 K": -58, "900 K": -40}, "undoped_seebeck_coefficient_by_axis_microvolt_per_K": {"best conducting": {"300 K": 35, "600 K": 26, "900 K": 16}, "second": {"300 K": -9, "600 K": -20, "900 K": 5}, "third": {"300 K": -25, "600 K": -5, "900 K": -26}}, "undoped_conductivity_over_relaxation_time_1e18_per_ohm_m_s": {"300 K": 14, "600 K": 20, "900 K": 24}, "undoped_conductivity_over_relaxation_time_by_axis_1e18_per_ohm_m_s": {"best conducting": {"300 K": 17, "600 K": 22, "900 K": 26}, "second": {"300 K": 14, "600 K": 19, "900 K": 24}, "third": {"300 K": 12, "600 K": 18, "900 K": 23}}, "undoped_carriers_of_each_sign_per_cm3": {"300 K": 9.6e+19, "600 K": 1.3e+20, "900 K": 1.7e+20}, "fermi_level_below_the_valence_band_top_eV": {"300 K": [0.0, 0.01, 0.02, 0.09], "600 K": [-0.07, -0.07, -0.05, 0.05], "900 K": [-0.15, -0.15, -0.12, 0.0]}, "conductivity_mass_in_electron_masses": {"300 K": [1.2, 1.2, 1.3, 1.4], "600 K": [1.5, 1.5, 1.5, 1.5], "900 K": [1.6, 1.6, 1.6, 1.7]}, "seebeck_mass_in_electron_masses": {"300 K": [4.8, 4.8, 5.1, 6.1], "600 K": [5.5, 5.5, 5.5, 5.6], "900 K": [5.1, 5.1, 5.1, 5.0]}, "highest_power_factor_over_relaxation_time_1e10_W_per_m_K2_s": {"300 K": 24, "600 K": 35, "900 K": 34}, "doping_at_that_power_factor_per_cm3": {"300 K": 1e+21, "600 K": 1e+21, "900 K": 1e+21}, "seebeck_coefficient_at_that_power_factor_microvolt_per_K": {"300 K": 98, "600 K": 113, "900 K": 105}, "overlap_of_these_bands_eV": 0.12}, "ground_state": {"method": "r²SCAN", "program": "dft", "energy_above_hull_meV_per_atom": 39, "magnetic_order": "none"}, "notes_on_the_results": {"notes": ["The undoped crystal's own electrons and holes change the coefficient by 10 μV/K or more up to 10²¹ per cm³ at 300 K, up to 10²¹ at 600 K and up to 10²¹ at 900 K, and the second set's often at heavier doping and lower temperature too. Those values hang on the overlap, and on giving electrons and holes the same relaxation time. r²SCAN can close a real gap.", "The bands have an overlap of 0.12 eV, against an overlap of 0.13 eV without spin–orbit coupling. A narrow gap or an overlap can change much with the method, and these results with it.", "Within 0.3 eV of their top, the valence bands have maxima at the zone-boundary point k = (0, 1, 0) (one valley), at the zone-boundary point k = (0.5, 0.5, −0.5) (2 valleys, 0.04 eV lower), at a point near k = (0.11, 0.01, −0.13) (2 valleys, 0.04 eV lower), at Γ (one valley, 0.13 eV lower) and further off at other points. Here k is in the reciprocal axes of the conventional cell. Valleys with a barrier of under 15 meV between them count as one.", "If the real crystal has a gap, even HSE06 may leave it too narrow or closed, since the structure was relaxed without one, which can move the bonds that set it.", "The undoped values hang on the overlap, and the coefficient above all on the assumption that electrons and holes have the same relaxation time. At 300 and 600 K the two sets disagree even in its sign, so the bands alone don't settle it.", "The highest power factor is sought among the dopings of 10¹⁷ to 10²¹ per cm³ that give the coefficient the carriers' own sign, and leave the Fermi level within 0.5 eV of the overlap. At 300, 600 and 900 K it is still rising at one of those limits. At 300 K its coefficient is under 100 μV/K in size, so the carriers' own conduction of heat would leave a poor thermoelectric.", "The remaining notes are on the crystal's structure and ground state.", "The ground state's bands, in r²SCAN, touch or overlap only slightly, and that functional can close a real gap."]}, "run_times": {"this_property": ["r²SCAN+SOC single point with band energies, 5 runs (12 atoms, 288 k-points): from 42 s (bands at 149 k-points) to 53 s (bands at 150 k-points) on 16 vCPUs (AMD EPYC), summing to 4.0 min.", "BoltzTraP2, band interpolation and Boltzmann transport (12 atoms, 9 bands, 609 irreducible k-points): 8 s on 4 vCPUs (Intel Xeon).", "BoltzTraP2, band interpolation and search for valleys (12 atoms, 9 bands, 609 irreducible k-points): 5 s on 4 vCPUs (Intel Xeon).", "Together these used 66 vCPU-minutes."]}}